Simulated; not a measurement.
{"formula": "SrCeBr6", "space_group": "C2/c", "property": "relaxed structure and formation energy", "method": {"name": "r²SCAN+rVV10", "program": "dft", "known_error": "On layered crystals in our tests, it missed measured formation enthalpies by 0.08 eV per atom and volumes by 1.9% on average. Its competing phases and elements may have used any of our builds. Put on one zero, their energies agreed within 0.13 meV per atom in nine of ten, but about one magnetic run in fifty ended in another state."}, "notes": ["The hull is built from a list of measured and predicted phases of these elements, in the same method. Most of those were relaxed by a learned potential and then loosely by DFT, which in a few left the potential's cell as it was.", "A label such as Br1 counts that element's sites, in the structure's order.", "Through its 6 Br, Sr shares edges with 3 Ce. Through its 6 Br, Ce shares edges with 3 Sr.", "The formation energy is relative to fcc Sr (ferromagnetic in r²SCAN+rVV10, unlike the real metal; the moments lower that metal by about 8 meV per Sr atom), fcc Ce and solid Br₂.", "Our list of phases has no other structure of this formula, so none was compared.", "r²SCAN leaves the 4f electron of trivalent Ce at the Fermi level, which can make an insulator a metal. A partly filled 4f shell has several states in r²SCAN, and a calculation can end in one that is up to 0.1 eV per atom above the lowest.", "The gap of a halide in r²SCAN+rVV10 is typically 25 to 35% too narrow, by our tests."], "caution": "Some of these results are doubtful; see the notes after them.", "values": {"formation_energy_eV_per_atom": -1.964, "energy_above_hull_meV_per_atom": 42, "cohesive_energy_eV_per_atom": 3.86, "band_gap_eV": 1.4, "gap_is_direct": true, "least_direct_gap_eV": 1.4, "density_g_per_cm3": 3.91, "volume_Å3_per_atom": 37.56, "magnetic_order": "none", "dimensions_of_bonding": 2, "is_polar": false, "nearest_neighbours_Å": {"Ce–Br": 2.78, "Sr–Br": 3.03}, "neighbours": {"Sr": "6 Br (2 at 3.03 and 4 at 3.04 Å) [SrBr₆ octahedron, angles 80 to 98°]", "Ce": "6 Br (2 at 2.78, 2 at 2.79 and 2 at 2.80 Å) [CeBr₆ octahedron]", "Br1": "1 Ce at 2.79 Å and 1 Sr at 3.04 Å", "Br2": "1 Ce at 2.78 Å and 1 Sr at 3.03 Å", "Br3": "1 Ce at 2.80 Å and 1 Sr at 3.04 Å"}, "lowest_mixture_of_other_formulas": [{"formula": "CeBr4", "space_group": "I4_1/a", "share_of_atoms": 0.625, "formation_energy_eV_per_atom": -1.754, "structure_is_by_analogy": true}, {"formula": "SrBr2", "space_group": "P4/n", "share_of_atoms": 0.375, "formation_energy_eV_per_atom": -2.424, "structure_is_from": "the Materials Project"}], "energy_above_that_mixture_meV_per_atom": 42}, "structure": {"cell": {"a": 7.548, "b": 12.803, "c": 12.705, "beta": 101.76}, "sites": [["Sr", "4e", 0, 0.0812, 0.25], ["Ce", "4e", 0, 0.417, 0.25], ["Br", "8f", 0.108, 0.2627, 0.1217], ["Br", "8f", 0.1121, 0.4261, 0.627], ["Br", "8f", 0.1518, 0.0835, 0.6204]], "relaxed_in": "r²SCAN+rVV10", "before_relaxation": {"source": "a guess, made by putting other elements into another crystal's structure, and relaxing or resizing it with learned potentials", "space_group": "C2/c", "cell": {"a": 7.765, "b": 13.319, "c": 14.185, "beta": 101.94}, "sites": [["Sr", "4e", 0, 0.0821, 0.25], ["Ce", "4e", 0, 0.4176, 0.25], ["Br", "8f", 0.0917, 0.2628, 0.1357], ["Br", "8f", 0.1207, 0.4404, 0.6331], ["Br", "8f", 0.1623, 0.0723, 0.633]]}}, "notes_on_the_results": {"notes": ["DFT reaches this structure both by itself and after a learned potential has taken the relaxation's first steps. No distortion of lower symmetry was looked for, except any that an order of spins or orbitals brings, so the crystal may be unstable against one.", "The strongest bonds, judged by their lengths, form layers, and the shortest contact between those is Br–Br at 3.82 Å.", "No moments survive from a start with parallel spins.", "The band gap is direct, at the zone-boundary point k = (0, 1, 0). Here k is in the reciprocal axes of the conventional cell.", "Its Ce comes out tetravalent, with no moment, which is doubtful in a compound without N, O, F or Cl: in our tests Ce was trivalent in all 30 such compounds that had a gap and a measured structure, though most of their formulas ask for that. So the real crystal, if it exists, may have moments on Ce, and then a narrower gap or none, whatever the method's usual error."]}, "run_times": {"relaxation_and_ground_state": ["The learned potential PET-MAD, first guess at the structure, which DFT may not use (16 atoms): 10 s on 4 vCPUs (Intel Xeon).", "r²SCAN+rVV10 single point (16 atoms, 18 k-points, spin-polarised): 11 s on 16 vCPUs (AMD EPYC).", "r²SCAN+rVV10 single point (16 atoms, 12 k-points, spin-polarised): 15 s on 4 vCPUs (AMD EPYC).", "r²SCAN+rVV10 relaxation, 4 runs (16 atoms): from 10 s (12 k-points, 4 steps) to 13 s (63 k-points, 2 steps) on 16 vCPUs, summing to 48 s.", "r²SCAN+rVV10 single point with band energies, 2 runs (16 atoms, 18 k-points): 7 s (bands at 21 k-points) and 15 s (bands at 54 k-points) on 16 vCPUs (AMD EPYC).", "Together these used 23 vCPU-minutes."]}}